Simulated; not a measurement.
{"formula": "Ni2Zn3Si", "space_group": "Fd-3m", "property": "optical response and colour of a metal", "method": {"name": "r²SCAN", "program": "dft", "known_error": "In our tests on 21 metals, its reflectance near 633 nm missed the measured one by 4 percentage points in the median, but by 19 to 28 in copper, TiN and AuAl₂, and in an earlier test by 38 in VN."}, "notes": ["The spectrum is that of independent particles, without local fields or spin–orbit coupling. The free electrons' damping isn't calculated, but taken as 0.1 eV. The transitions between bands are smeared by 0.1 eV, and their lifetimes, which would smooth peaks and dips, are left out.", "A reflectance is a flat surface's at normal incidence, and the colour is that of its mirror reflection in daylight. They and ε are means over polarisations. The film is free-standing and has that mean ε, and the sunlight is AM1.5G. The sphere is far smaller than the wavelength, and a value for a range is a mean over photon energy.", "The lowest plasmon is taken as the first energy at which ε₁ rises through zero with an ε₂ under 2, or under 5 if that zero is sharp. The strongest peak of energy loss can lie far higher. Over 8 eV ε₁ often grazes zero, so the plasmon can be many eV wide, and another zero could have counted. Its energy hasn't been tested against measurement."], "structure": {"origin_choice": 2, "cell": {"a": 10.591}, "sites": [["Ni", "32e", 0.2113, 0.2113, 0.2113], ["Zn", "48f", 0.4377, 0.125, 0.125], ["Si", "16c", 0, 0, 0]], "relaxed_in": "r²SCAN", "starting_structure": "a calculated one from the Materials Project"}, "values": {"unscreened_plasma_energy_of_free_electrons_eV": 4.94, "lowest_plasmon_eV": 16.86, "interband_onset_eV": null, "reflectance_percent": {"450 nm": 58, "550 nm": 61, "633 nm": 58, "650 nm": 58}, "permittivity_at_633_nm": {"ε1": 1.4, "ε2": 28}, "interband_ε2": {"0.5 eV": 42, "0.75 eV": 9.4, "1 eV": 10, "1.25 eV": 23, "1.5 eV": 31, "2 eV": 28, "3 eV": 15, "5 eV": 8.6}, "colour_CIELAB": {"L*": 81, "a*": -1, "b*": 2, "C*": 2}, "sunlight_absorbed_by_an_opaque_piece_percent": 40, "daylight_through_a_10_nm_film_percent": 17, "absorption_of_a_small_sphere_in_water_um2_per_um3": {"400 to 700 nm": 13, "700 to 1350 nm": 5.1}, "mean_interband_ε2_from_800_to_2500_nm": 19}, "ground_state": {"method": "r²SCAN", "program": "dft", "energy_above_hull_meV_per_atom": 0, "magnetic_order": "none"}, "notes_on_the_results": {"notes": ["The mean ε₁ first rises through zero at 1.01 eV, but with an ε₂ of 13 that is too damped to count as a plasmon. The lowest zero that is sharp, or has little loss, is the plasmon at 16.86 eV.", "Up to 8 eV, the mean ε₂ of the transitions between bands has a local peak of 32 at 1.6 eV. It is already over 1 at 0.3 eV, the lowest energy that is looked at, so no onset is given. A clear window, in which it stays under 1 just above the plasmon, is looked for only where the plasmon lies under 5 eV.", "Between 0.5 and 5 eV, a small sphere of it in water absorbs with its most prominent peak at 0.97 eV, where its cross-section for each volume is 8.5 μm² per μm³ and ε is −4.1 + 12i. By 5 eV that cross-section has risen further, to 62. The sphere's plasmon needs ε₁ near −3.5 and a small ε₂."]}, "run_times": {"this_property": ["r²SCAN single point with independent-particle optics (24 atoms, 6×6×6 k-mesh, 135 empty bands): 30 min on 4 vCPUs (AMD EPYC)."]}}